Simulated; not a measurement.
{"formula": "KMgP3O9", "space_group": "R3", "property": "orbital make-up of the electronic states", "method": {"name": "r²SCAN, with Löwdin's projections of the states", "program": "our DFT code", "known_error": "In our tests on 61 crystals, our DFT code and VASP agreed within 0.05 eV on a centre and 1 point on a share nine times in ten, but another choice of orbitals often changes a share by 10 to 60% of itself, and typically moves a centre by 0.1 eV, or by 0.3 for an early metal's d and 0.7 for a metal's p."}, "notes": ["Our DFT code projects the states on free atoms' orbitals, made orthogonal by Löwdin's method, and our own script averages over energy, so counts and shares are approximate.", "A shell's centre is the mean energy of the middle 80% of its filled states, over all its element's atoms, and its marks are the means around their 10% and 90% points. Its count includes its share of the bonds, so a formally empty shell has one too.", "What a shell has below the lowest energy that is counted, as in the 2s bands of N, O and F, is left out, so its count can be short.", "Energies are from the valence-band top, and states are counted down to −12 eV, or −17 for K 3p. A shell may have gaps between its marks, so its centre is a mean and needn't be a level. Weight in a distant band can pull a mark far out, and the centre too.", "The shares of the highest filled and the lowest empty state are means over any states that are degenerate with them. Those within 0.3 eV can differ, since a flatter band nearby can outweigh that state.", "The remaining notes are on the crystal's structure and ground state.", "The gap in r²SCAN is typically 20 to 30% too narrow, by our tests."], "caution": "Some of these results are doubtful; see the notes after them.", "structure": {"cell": {"a": 10.184, "c": 7.005}, "sites": [["K", "3a", 0, 0, 0], ["Mg", "3a", 0, 0, 0.4917], ["P", "9b", 0.1031, 0.7595, 0.3594], ["O", "9b", 0.0526, 0.6979, 0.5728], ["O", "9b", 0.0769, 0.888, 0.3204], ["O", "9b", 0.188, 0.0779, 0.6656]], "relaxed_in": "r²SCAN", "starting_structure": "a calculated one from the Open Quantum Materials Database"}, "values": {"filled_shells": {"K 3p": {"electrons_per_atom": 6.0, "centre_eV": -10.44, "lower_mark_eV": -10.5, "upper_mark_eV": -10.3}, "P 3p": {"electrons_per_atom": 1.1, "centre_eV": -5.2, "lower_mark_eV": -9.5, "upper_mark_eV": -1.5}, "O 2p": {"electrons_per_atom": 5.1, "centre_eV": -2.51, "lower_mark_eV": -6.7, "upper_mark_eV": -0.3}}, "shares_within_0.3_eV_of_the_valence_band_top_percent": {"O 2p": 97, "P 3p": 1, "the rest": 2}, "shares_within_0.3_eV_of_the_conduction_band_bottom_percent": {"O 2p": 3, "the rest": 96}, "shares_of_the_highest_filled_state_percent": {"O 2p": 97, "P 3p": 1, "the rest": 2}, "shares_of_the_lowest_empty_state_percent": {"O 2p": 2, "the rest": 98}}, "ground_state": {"method": "r²SCAN", "program": "our DFT code", "energy_above_hull_meV_per_atom": 0, "magnetic_order": "none"}, "notes_on_the_results": {"notes": ["The highest energy at which K 3p holds most of the states is −10.28 eV, with no empty range between that and the next filled states.", "The rest of the states lies in shells that aren't named, such as most elements' outer s, or in no orbital, as between the atoms. At the conduction-band bottom it is so large that the named shells are a poor description. Most metals' empty p shells aren't projected on, so their neighbours' counts and shares take in part of that weight."]}, "run_times": {"this_property": ["Our DFT code, r²SCAN single point with density of states (14 atoms, 5×5×5 k-mesh, 10×10×10 k-mesh for the density of states): 26 s on 16 vCPUs (Intel Xeon)."]}}